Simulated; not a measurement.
{"formula": "Cr3(P2O7)2", "space_group": "P-1", "property": "Bader charges", "method": {"name": "r²SCAN+U (U = 1 eV on Cr), with Bader's analysis of the density", "program": "our DFT code", "known_error": "In our tests on over 100 crystals, our DFT code's and VASP's mean charges of an element differed by 0.01 e in the median, and by about 0.3 e at most, in perchlorates, where our DFT code's match a calculation with all the electrons."}, "notes": ["Sites are numbered by element in the order of the structure's list, and are given only where an element's atoms differ by 0.05 e or more.", "A Bader charge is not an oxidation state: in a salt it's usually smaller, and in an alloy it also counts how the atoms share the space.", "Our own script averages the atoms' charges, and gives any maximum of the density on a bond between two like atoms of a non-metal or metalloid to those atoms.", "The remaining notes are on the crystal's structure and ground state.", "In our tests on oxides, the gap in r²SCAN with a U missed measured ones by 0.5 eV on average, and was about as often too wide as too narrow.", "r²SCAN+U can choose the wrong magnetic order, or give one to a crystal that really has none."], "caution": "The crystal's structure or ground state is in some doubt; see the notes after the results.", "structure": {"cell": {"a": 4.726, "b": 7.894, "c": 12.695, "alpha": 89.66, "beta": 89.63, "gamma": 87.74}, "sites": [["Cr", "1a", 0, 0, 0], ["Cr", "1h", 0.5, 0.5, 0.5], ["Cr", "2i", 0.2126, 0.9897, 0.7633], ["Cr", "2i", 0.2663, 0.4911, 0.7306], ["P", "2i", 0.001, 0.7535, 0.5615], ["P", "2i", 0.2601, 0.2625, 0.1563], ["P", "2i", 0.2677, 0.7947, 0.3489], ["P", "2i", 0.474, 0.2506, 0.9373], ["O", "2i", 0.018, 0.7986, 0.2738], ["O", "2i", 0.0234, 0.876, 0.6501], ["O", "2i", 0.0899, 0.4001, 0.2086], ["O", "2i", 0.0942, 0.0965, 0.1399], ["O", "2i", 0.1503, 0.8412, 0.464], ["O", "2i", 0.1795, 0.5877, 0.5838], ["O", "2i", 0.2257, 0.7962, 0.0329], ["O", "2i", 0.2962, 0.2915, 0.4656], ["O", "2i", 0.3118, 0.0872, 0.9083], ["O", "2i", 0.3135, 0.3249, 0.0384], ["O", "2i", 0.395, 0.6112, 0.3624], ["O", "2i", 0.4415, 0.3824, 0.8543], ["O", "2i", 0.4558, 0.7801, 0.7925], ["O", "2i", 0.4882, 0.9192, 0.3224]], "relaxed_in": "r²SCAN+U (U = 1 eV on Cr)", "starting_structure": "a calculated one from the Materials Project"}, "values": {"mean_charges_e": {"Cr": 1.86, "P": 3.9, "O": -1.51}, "charges_of_unlike_sites_e": {"Cr1": 1.97, "Cr2": 1.98, "Cr3": 2.02, "Cr4": 1.58, "O1": -1.49, "O2": -1.5, "O3": -1.53, "O4": -1.46, "O5": -1.61, "O6": -1.5, "O7": -1.49, "O8": -1.49, "O9": -1.47, "O10": -1.6, "O11": -1.49, "O12": -1.53, "O13": -1.51, "O14": -1.5}, "mean_basin_volumes_Å3": {"Cr": 8.9, "P": 2.7, "O": 14.1}}, "ground_state": {"method": "r²SCAN+U", "program": "our DFT code", "energy_above_hull_meV_per_atom": 6, "magnetic_order": "ferrimagnetic", "kind_of_order_is_decided_in_this_method": false}, "notes_on_the_results": {"notes": ["The remaining notes are on the crystal's structure and ground state.", "The magnetic order is undecided, since the lowest states are too close to rank with confidence.", "The gap depends on the order: in r²SCAN+U and on the same k-points, another state, with opposed spins and no net moment, has a gap that is 0.09 eV wider."]}, "run_times": {"this_property": ["Our DFT code, r²SCAN+U single point with Bader charges (42 atoms, 96 k-points, spin-polarised): 1.8 min on 16 vCPUs (AMD EPYC)."]}}